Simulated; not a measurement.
{"formula": "MnCo2Zn", "space_group": "Imm2", "property": "optical response and colour of a metal", "method": {"name": "r²SCAN", "program": "dft", "known_error": "In our tests on 21 metals, its reflectance near 633 nm missed the measured one by 4 percentage points in the median, but by 19 to 28 in copper, TiN and AuAl₂, and in an earlier test by 38 in VN."}, "notes": ["The spectrum is that of independent particles, without local fields or spin–orbit coupling. The free electrons' damping isn't calculated, but taken as 0.1 eV. The transitions between bands are smeared by 0.1 eV, and their lifetimes, which would smooth peaks and dips, are left out.", "A reflectance is a flat surface's at normal incidence, and the colour is that of its mirror reflection in daylight. They and ε are means over polarisations. The film is free-standing and has that mean ε, and the sunlight is AM1.5G. The sphere is far smaller than the wavelength, and a value for a range is a mean over photon energy. The dip is the lowest clear local minimum from 390 to 750 nm, and its place is only rough.", "These are the figures of the magnetic order that is given, and can change much with that order. The plasma energy and colour can be far off if the moments are false.", "The lowest plasmon is taken as the first energy at which ε₁ rises through zero with an ε₂ under 2, or under 5 if that zero is sharp. The strongest peak of energy loss can lie far higher. Over 8 eV ε₁ often grazes zero, so the plasmon can be many eV wide, and another zero could have counted. Its energy hasn't been tested against measurement.", "The remaining notes are on the crystal's structure and ground state.", "r²SCAN puts the magnetic metals Cr, Fe and Co too low in energy beside many of their compounds, so one that has been made can seem unstable, most of all where that element is among its competing phases.", "r²SCAN can give a metal moments that are too large, or that the real one lacks, and can choose the wrong order."], "values": {"unscreened_plasma_energy_of_free_electrons_eV": 5.61, "least_unscreened_plasma_energy_over_polarisations_eV": 5.39, "polarisation_of_plasmon_and_onset": "none, as they are those of the mean ε", "lowest_plasmon_eV": 15.16, "interband_onset_eV": null, "reflectance_percent": {"450 nm": 50, "550 nm": 46, "633 nm": 51, "650 nm": 52}, "permittivity_at_633_nm": {"ε1": -0.8, "ε2": 16}, "dip_in_reflectance": {"wavelength_nm": 550, "reflectance_percent": 46}, "interband_ε2": {"0.5 eV": 20, "0.75 eV": 25, "1 eV": 19, "1.25 eV": 18, "1.5 eV": 22, "2 eV": 15, "3 eV": 16, "5 eV": 6.6}, "plasmonic_quality_−ε1/ε2_at_633_nm": 0.05, "colour_CIELAB": {"L*": 74, "a*": 4, "b*": -2, "C*": 5}, "sunlight_absorbed_by_an_opaque_piece_percent": 42, "daylight_through_a_10_nm_film_percent": 30, "width_of_hyperbolic_range_eV": 0.0, "absorption_of_a_small_sphere_in_water_um2_per_um3": {"400 to 700 nm": 15, "700 to 1350 nm": 6.6}, "mean_interband_ε2_from_800_to_2500_nm": 21}, "structure": {"cell": {"a": 3.017, "b": 4.065, "c": 7.985}, "sites": [["Mn", "2a", 0, 0, 0], ["Co", "2a", 0, 0, 0.4817], ["Co", "2b", 0, 0.5, 0.7535], ["Zn", "2b", 0, 0.5, 0.2315]], "relaxed_in": "r²SCAN", "starting_structure": "a calculated one from the Alexandria database"}, "ground_state": {"method": "r²SCAN", "program": "dft", "energy_above_hull_meV_per_atom": 41, "magnetic_order": "ferromagnetic"}, "notes_on_the_results": {"notes": ["The free electrons' plasma energy is 5.61 eV (5.4 along a, 5.5 along b and 5.9 along c). The mean ε₁ first rises through zero at 1.31 eV, but with an ε₂ of 21 that is too damped to count as a plasmon. The lowest zero that is sharp, or has little loss, is the plasmon at 15.16 eV.", "Up to 8 eV, the mean ε₂ of the transitions between bands has local peaks of 23 at 1.4 eV and 17 at 2.7 eV. It is already over 1 at 0.3 eV, the lowest energy that is looked at, so no onset is given. A clear window, in which it stays under 1 just above the plasmon, is looked for only where the plasmon lies under 5 eV.", "At 633 nm, by axis, ε is −2.3 + 16i along a, −0.73 + 15i along b and 0.60 + 16i along c. Depending on the polarisation, it reflects 53% along a, 50% along b and 50% along c, a contrast of 3 points.", "The absorption of a small sphere of it in water has no strong, clear peak between 0.5 and 5 eV, but rises to 79 μm² per μm³ by 5 eV. The sphere's plasmon needs ε₁ near −3.5 and a small ε₂.", "From 7.37 eV to 8 eV, the highest that is looked at, ε₁ is negative for one polarisation and positive for another, and that is the widest of several such stretches. But to count as hyperbolic it has to be larger in size than ε₂ in both, and no such range is 0.05 eV wide. Within that stretch it comes nearest at 7.65 eV, where ε is −0.54 + 4.5i along a, 0.53 + 4.6i along b and 0.01 + 3.8i along c."]}, "run_times": {"this_property": ["r²SCAN single point with independent-particle optics (4 atoms, 4,320 k-points, 2,160-point k-mesh for the optics, 67 bands, k·p interpolation between the k-points, spin-polarised): 82 s on 16 vCPUs (Intel Xeon)."]}}